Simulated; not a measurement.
{"formula": "TlGaGeF6", "space_group": "C2", "property": "band gap", "method": {"name": "HSE06, without phonons or spin–orbit coupling, but for the values that name the coupling", "program": "dft", "known_error": "In our tests on ten halides of Tl or Pb, HSE06 without spin–orbit coupling missed the measured gap by 0.3 eV on average, either way."}, "notes": ["The change that spin–orbit coupling makes to the gap is from HSE06 made self-consistent with it.", "In our tests on five halides of Tl or Pb, HSE06's gap with the coupling was 0.4 to 1.0 eV narrower than the measured one.", "Coordinates of k are in the reciprocal axes of the conventional cell."], "structure": {"cell": {"a": 5.078, "b": 11.635, "c": 5.416, "beta": 94.38}, "sites": [["Tl", "2a", 0, 0, 0], ["Ga", "2b", 0, 0.6572, 0.5], ["Ge", "2b", 0, 0.3133, 0.5], ["F", "4c", 0.0944, 0.5498, 0.279], ["F", "4c", 0.1406, 0.7759, 0.3012], ["F", "4c", 0.1516, 0.1884, 0.3159]], "relaxed_in": "r²SCAN", "starting_structure": "a calculated one from the Alexandria database"}, "values": {"band_gap_eV": 5.62, "gap_type": "indirect", "valence_top_at": "Γ", "conduction_bottom_at": "zone-boundary point k = (0, 1, 0.5)", "least_direct_gap_eV": 5.75, "least_direct_gap_at": "zone-boundary point k = (0, 1, 0.5)", "band_gap_with_spin_orbit_eV": 5.36, "least_direct_gap_with_spin_orbit_eV": 5.49}, "ground_state": {"method": "r²SCAN", "program": "dft", "energy_above_hull_meV_per_atom": 115, "band_gap_eV": 4.8, "band_gap_with_spin_orbit_eV": 4.55, "magnetic_order": "none"}, "run_times": {"this_property": ["HSE06 single point with band energies, 2 runs (9 atoms, 36 k-points): 16 s (bands at 3 k-points) and 20 s (bands at 8 k-points) on 16 vCPUs (Intel Xeon).", "HSE06+SOC single point with band energies (9 atoms, 36 k-points, bands at 3 k-points): 2.4 min on 16 vCPUs (Intel Xeon).", "Together these used 47 vCPU-minutes."]}}